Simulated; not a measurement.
{"title": "2 As (top layer) → As₂(g) + a dimer vacancy, at the two atoms of one dimer (bare As and bare As) on AlAs(001)-c(4×4)β", "sort": "desorption of a group V dimer", "process": "epitaxy on AlAs from the vapour, or its doping, pretreatment or contamination", "equation": "2 As (top layer) → As₂(g) + a dimer vacancy", "surface": "AlAs(001)-c(4×4)β: blocks of three As dimers on a whole layer of As. It is clean. The site is the two atoms of one dimer (As and As), which are bare. That dimer is the middle one of its block.", "series": [{"series": "desorption of a group V dimer, as the crystal changes (reaction: 2 As (top layer) → As₂(g) + a dimer vacancy; face: (001)-c(4×4)β; cover of the other sites: none; at the two atoms of one dimer (bare As and bare As))", "what_changes": "the crystal", "here": "AlAs"}, {"series": "desorption of a group V dimer, as the face changes (reaction: 2 As (top layer) → As₂(g) + a dimer vacancy; crystal: AlAs; cover of the other sites: none; at the two atoms of one dimer (bare As and bare As))", "what_changes": "the face", "here": "(001)-c(4×4)β"}], "method": {"slab": "The slab has 8 atomic layers, and was built at the bulk's r²SCAN+rVV10 lattice constants. Its lowest two layers are held, as is the underside's ending of H on three dangling bonds in four. The top's reconstruction and cover were chosen, and weren't tested against others. For this record DFT relaxed all but the 28 held atoms of the slab's 74 (Al₂₄As₃₈H₁₂), in a periodic cell of 11.33 by 11.33 Å at 90° (1.28 nm²) that is 25 Å high.", "dft": "Plane-wave PAW DFT in our DFT code, with a cutoff of 510 eV (around which the plane waves fade out), a 2×2 mesh of k-points shifted from Γ by 0.5 and 0.5 of a step, Gaussian smearing of 0.02 eV and a dipole correction. Each gas is one molecule in a box, at the same cutoff. Structures were converged on r²SCAN+rVV10's own forces, to 0.03 eV/Å unless a doubt says otherwise, by our optimiser, in which a learned potential only chooses the next point. Each energy is then a single point with a search for lower electronic states, magnetic ones included. The values in HSE06-D3(BJ), rev-vdW-DF2 and RPBE are such single points on r²SCAN+rVV10's structures, and not those methods' own minima or saddles. RPBE has no dispersion term, so can put a state that dispersion binds, as it does a large adsorbed molecule, far too high.", "search": "Paths were searched with the potential PET-MAD (PET-MAD-S 1.6, learned from r²SCAN without spin), with D3(BJ) added. From 1 choice of reacting atoms it relaxed 80 poses with the bonds half made, tried to climb from 1 of them to saddles, and drove the bonds from 26 other starts, and found 3 paths, repeats included. One of the lowest paths was then tried in DFT. A lower path, or another reaction altogether, may exist.", "zero_point_terms": "They are harmonic, from the vibrations of 16 atoms at and around the reacting bonds, with all the others held. Each is for r²SCAN+rVV10's own states, and needn't suit a method whose value is between others.", "warnings": "The optimiser's points go through the program's interface for dynamics, which can warn of a trajectory's energy whenever the search jumps to an unrelated structure. A real change of electronic state at a given structure shows against its single point, and is then listed as a doubt."}, "known_errors": ["This sort of step hasn't been checked against measurements. Where 17 of our saddles' energies from the gas were set against experiments, mostly for small molecules on silicon and metals, r²SCAN+rVV10 was off by 0.38 eV on average (70% of their mean size), and too low in 16. On the same structures the error was 0.30 eV (55%) in rev-vdW-DF2, 0.28 eV (51%) in RPBE.", "In 94 random steps of this kind, a second search with two to four times the tries found a path more than 0.1 eV lower, or one with no barrier, in 6, where barriers averaged 1.0 eV. Six slower ones hadn't ended, and neither search can find a mechanism that wasn't among its routes.", "On our structures, mostly of non-metals, VASP's single points repeated 133 of r²SCAN+rVV10's barriers to 0.008 eV on average (1% of their mean size), and 159 reaction energies to 0.012 eV (1%). A finer k-mesh moved such values by under 0.01 eV on average (under 1%), and by 0.17 eV at most.", "Energies are electronic ones, extrapolated to no smearing, with no zero-point, thermal or entropy terms and no spin–orbit coupling. They hold for this slab and coverage, and the slab's size wasn't varied for this case."], "doubts": ["The two atoms are the first to leave a perfect layer, and leave a vacancy in it. So these values needn't be those that are measured as a whole layer desorbs."], "reacting_bonds": {"site_and_mechanism": "the two atoms leave together", "bonds_to_break": ["As4–As10", "As4–As11", "As6–As14", "As6–As12"]}, "outcome": "No saddle was found, and the barrier is unknown. A rough scan of the bonds' lengths rose 0.11 eV above both the path's start and the products apart.", "values": [{"quantity": "barrier", "definition": "No saddle was found, in r²SCAN+rVV10. The other methods didn't test that.", "eV": null}, {"quantity": "reaction energy", "definition": "The energy of the products apart less that of the surface before the step. It's negative where the step releases energy. The surface after is the lowest of 6 relaxed forms.", "eV": {"r²SCAN+rVV10": 4.51, "HSE06-D3(BJ)": 5.05, "rev-vdW-DF2": 4.18, "RPBE": 3.46}, "agreement": "The slab's 3 methods with dispersion agree on the sign, and span 0.87 eV, or 19% of r²SCAN+rVV10's value. RPBE, without dispersion, has the same sign as r²SCAN+rVV10.", "zero_point_term_to_add_eV": {"r²SCAN+rVV10": -0.05}}], "states": {"about": "All of these are r²SCAN+rVV10's, unless a key names another method. An atom's number is its place in the cell, and a bonded neighbour is any atom within about 1.3 times the sum of the covalent radii, which at a saddle can be a mere contact. Energies count from the surface before the step, with any arriving gas far away. Bader's charges are left out where their basins were doubtful, and on a slab with covalent bonds between like atoms, where their signs can mislead. Löwdin's are on another scale, and are too positive by the electrons that their orbitals miss, as their mean shows. A slab's gap and edges are those of the whole thin slab at its k-points, surface states and underside included, so they aren't the material's own. Those points omit Γ, so they can overstate even the slab's gap, and serve only to compare states. Where a molecule has no bound empty level, its LUMO is a state of its box. The dipole is the whole cell's, and is positive where its positive end is on top.", "in_order": [{"state": "the surface before the step", "is": "a minimum", "energy_eV": 0.0, "lengths_Å": {"As4–As10": 2.5, "As4–As11": 2.5, "As6–As14": 2.5, "As6–As12": 2.5}, "bonded_neighbours_Å": {"As4": "As10 2.50, As11 2.50, As6 2.57", "As6": "As14 2.50, As12 2.50, As4 2.57", "As10": "Al20 2.43, Al18 2.57, As2 2.49, As4 2.50", "As11": "Al22 2.43, Al19 2.57, As5 2.49, As4 2.50", "As12": "Al20 2.43, Al21 2.57, As3 2.50, As6 2.50", "As14": "Al22 2.43, Al16 2.57, As1 2.50, As6 2.50"}, "loewdin_charges_e": {"As4": 0.09, "As6": 0.09, "As10": -0.01, "As11": -0.01, "As12": -0.02, "As14": -0.02, "mean of all atoms": 0.03}, "gap_eV": {"r²SCAN+rVV10": 1.21, "HSE06-D3(BJ)": 1.67}, "band_edges_from_the_vacuum_eV": {"r²SCAN+rVV10": {"highest_filled": -5.33, "lowest_empty": -4.12}, "HSE06-D3(BJ)": {"highest_filled": -5.56, "lowest_empty": -3.9}}, "dipole_e_Å": -0.38}, {"state": "the path's start", "is": "a minimum", "energy_eV": 0.0, "lengths_Å": {"As4–As10": 2.5, "As4–As11": 2.5, "As6–As14": 2.5, "As6–As12": 2.5}}, {"state": "the path's end", "is": "no minimum, but the point to which the atoms were dragged", "energy_eV": 4.62, "lengths_Å": {"As4–As10": 4.1, "As4–As11": 4.07, "As6–As14": 4.0, "As6–As12": 3.99}}, {"state": "the surface after the step", "is": "a minimum", "bonded_neighbours_Å": {"As10": "As2 2.32, Al18 2.54, Al20 2.57", "As11": "As5 2.32, Al19 2.54, Al22 2.57", "As12": "Al20 2.44, Al21 2.47, As3 2.46", "As14": "Al22 2.44, Al16 2.47, As1 2.46"}, "loewdin_charges_e": {"As10": -0.12, "As11": -0.12, "As12": -0.22, "As14": -0.22, "mean of all atoms": 0.03}, "gap_eV": {"r²SCAN+rVV10": 0.4, "HSE06-D3(BJ)": 0.76}, "band_edges_from_the_vacuum_eV": {"r²SCAN+rVV10": {"highest_filled": -5.29, "lowest_empty": -4.89}, "HSE06-D3(BJ)": {"highest_filled": -5.47, "lowest_empty": -4.71}}, "dipole_e_Å": -0.34, "other_bonds_since_the_reactants": "As2–Al20 and As5–Al22 formed"}, {"state": "the leaving gas", "is": "a molecule of As₂", "bonded_neighbours_Å": {"As4": "As6 2.09", "As6": "As4 2.09"}, "loewdin_charges_e": {"As4": 0.06, "As6": 0.06, "mean of all atoms": 0.06}, "homo_lumo_gap_eV": {"r²SCAN+rVV10": 3.47, "HSE06-D3(BJ)": 4.03}}]}, "structures": {"about": "Positions in Å of the reacting groups and the atoms that hold them, with the vacuum along +z. The slab is periodic in its plane, so two bonded atoms may be printed a cell apart. The minima and saddles are r²SCAN+rVV10's.", "the path's start": "As1 5.31 10.78 16.78; As2 8.94 3.48 16.79; As3 10.78 5.31 16.78; As4 6.21 6.21 16.71; As5 3.48 8.94 16.79; As6 8.03 8.03 16.72; As10 7.19 4.41 15.28; As11 4.41 7.19 15.28; As12 9.83 7.07 15.28; As14 7.07 9.83 15.28; Al16 8.62 11.56 14.19; Al18 5.62 2.69 14.19; Al19 2.69 5.62 14.19; Al20 8.53 5.71 13.75; Al21 11.56 8.62 14.19; Al22 5.71 8.54 13.75", "the surface after the step": "As1 5.16 10.82 16.60; As2 9.12 3.46 15.86; As3 10.82 5.16 16.60; As5 3.46 9.12 15.86; As10 7.03 4.40 15.48; As11 4.40 7.03 15.48; As12 9.79 7.18 15.65; As14 7.18 9.79 15.65; Al16 8.37 0.02 14.14; Al18 5.69 2.71 14.14; Al19 2.71 5.69 14.15; Al20 8.59 5.82 14.02; Al21 11.36 8.37 14.14; Al22 5.82 8.59 14.02"}, "run_times": ["relaxations with the learned potential PET-MAD and D3(BJ) (74 atoms): 19 s on 8 vCPUs (AMD EPYC).", "search for the step's paths with the learned potential PET-MAD and D3(BJ) (74 atoms): 1,831 s on 16 vCPUs (AMD EPYC).", "r²SCAN+rVV10 relaxation in our DFT code, with the learned potential PET-MAD choosing the steps, 8 runs (72 to 74 atoms): 44 to 477 s each on 16 vCPUs (AMD EPYC).", "r²SCAN+rVV10 single point in our DFT code, with a search for lower electronic states, 11 runs (72 to 74 atoms): 86 to 861 s each on 16 vCPUs (AMD EPYC, Intel Xeon).", "r²SCAN+rVV10 search for saddles and their ends in our DFT code, with the learned potential PET-MAD choosing the steps (74 atoms): 3,273 s on 16 vCPUs (AMD EPYC).", "r²SCAN+rVV10 relaxation of a molecule in our DFT code, with the learned potential PET-MAD choosing the steps (2 atoms): 28 s on 8 vCPUs (AMD EPYC).", "r²SCAN+rVV10 single point of a molecule in our DFT code, with a search for lower electronic states (2 atoms): 33 s on 8 vCPUs (AMD EPYC).", "rev-vdW-DF2 single point of a molecule in our DFT code, with a search for lower electronic states (2 atoms): 14 s on 8 vCPUs (AMD EPYC).", "RPBE single point of a molecule in our DFT code, with a search for lower electronic states (2 atoms): 12 s on 8 vCPUs (AMD EPYC).", "HSE06-D3(BJ) single point of a molecule in our DFT code, with a search for lower electronic states (2 atoms): 17 s on 8 vCPUs (AMD EPYC).", "rev-vdW-DF2 single point in our DFT code, with a search for lower electronic states, 2 runs (72 to 74 atoms): 74 to 75 s each on 16 vCPUs (AMD EPYC).", "RPBE single point in our DFT code, with a search for lower electronic states, 2 runs (72 to 74 atoms): 42 to 67 s each on 16 vCPUs (AMD EPYC).", "HSE06-D3(BJ) single point in our DFT code, with a search for lower electronic states (74 atoms): 24 s on one H100.", "HSE06-D3(BJ) single point in our DFT code, with a search for lower electronic states (72 atoms): 16 s on one H200.", "r²SCAN+rVV10 force constants by finite differences in our DFT code, 2 runs (72 to 74 atoms): 1,081 to 1,627 s each on 16 vCPUs (AMD EPYC, Intel Xeon).", "r²SCAN+rVV10 force constants by finite differences in our DFT code (2 atoms): 31 s on 8 vCPUs (AMD EPYC)."]}